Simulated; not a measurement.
{"step": "RuF5* → RuF4* + F*", "covered_by": "Al*, 14 in the cell, or 13.8 a nm²", "face": "Ru(0001)", "about": "Part of a network of reactions for the thermal atomic layer deposition of Ru on itself. The slab was cut from the crystal at rev-vdW-DF2's lattice (a = 2.711, c = 4.276 Å), and is 6.4 Å thick, with its lowest 50% of atoms held. In rev-vdW-DF2's tests of this slab with Cl, CO and an adatom, a finer k-mesh than the energies' moved an energy of adsorption by up to 0.01 eV (0.5%), a wider cell (where the site was the same) by 0.01 eV (0.6%), and more held layers by 0.07 eV (3.3%), where the percentages are of those energies' mean size.", "method": "Plane-wave PAW DFT in our DFT code. rev-vdW-DF2 made the structures and vibrations, from starts that learned potentials proposed, and r²SCAN+rVV10, optB88-vdW and RPBE are single points on those structures. optB88-vdW is close kin to rev-vdW-DF2, so their agreement shows little. RPBE has no dispersion, so it binds large fragments too weakly, to the slab and to each other. A star marks what is adsorbed. Energies are electronic, with no zero-point energy unless they say so. PET-MAD ran with D3 dispersion. The slab is Ru64, with its lowest 32 atoms held, in a cell of 1.02 nm² by 25 Å, with a dipole correction. Its k-mesh is 2×2 shifted for structures and 3×3 shifted for energies, which are extrapolated from a Gaussian smearing of 0.2 eV. Each energy had a search for lower electronic states. rev-vdW-DF2's also tested for a magnet, and the other methods have spin only where it found one. In a bond or a structure the slab's atoms are marked (s) and the layer's (l), and z is from the slab's highest atom under the layer alone. Atoms count as bonded within 1.22 times the sum of their covalent radii plus 0.1 Å, and hollows of different stacking aren't told apart. Wavenumbers are with the slab held still, so by the reduced mass the stretch of a bond to one of its atoms is too low, by up to about half where that atom is much the lighter. The layer is held still too, so the stretch of a heavy atom's bond to one of its light atoms can be several times too low. The layer serves as the surface. Its atoms stay near their places in the lowest arrangement found in which all touch the slab, and none of the slab's moves by over about 1.8 Å. Each energy is taken against that layer alone. Whatever the equation names is added to the whole layer. Whether such a layer would form, or last at a process's temperature, isn't tested here. Each reactant and product is at its lowest found, in a cell of its own with the whole layer.", "the_layer_alone_in_rev-vdW-DF2": {"copies_by_their_bonds": {"Al to 3 Ru": 14}, "contacts_of_bonding_length_between_copies": {"Al–Al": 36}}, "search": "The learned potential PET-MAD began 18 scans and 40 guesses with the bonds half made, and refined the lowest. DFT tried 1 of its lowest paths, and a lower one may exist. Moves between sites are taken to be faster than the step.", "known_errors": ["Against 15 barriers of small molecules on Ru, Rh, Ir and NiAl, derived from measurements (three are those of functionals that match molecular beams, one of them RPBE), the mean absolute error was 0.41 eV (46% of the mean size) in rev-vdW-DF2, 0.50 (55%) in r²SCAN+rVV10, 0.35 (39%) in optB88-vdW and 0.16 (18%) in RPBE. On average rev-vdW-DF2 put the 7 from the gas 0.56 eV (77%) too low, the 5 splittings on the surface 0.29 eV (31%) too low and the 3 recombinations 0.28 eV (22%) too high. In rev-vdW-DF2, 29 differences between them of over 0.2 eV (0.87 on average) were 58% off, and 86% had the right sign. So rev-vdW-DF2 missed our pass mark (0.2 eV and 25%, with differences under 50% off and 85% right in sign). RPBE met it. Trends between faces are barely tested. No measured case had a halogen, a precursor or a large ligand, or was on Mo or a silicide.", "In all 26 whole reactions that were checked against tabulated enthalpies (of metal halides, carbonyls and RuO₄), all four methods put the way from the gaseous precursor to the film too far uphill, by a mean 1.6 to 1.9 eV a molecule (47% to 57% of the mean size). Their spread doesn't show this error, and how it's shared among the steps is unknown.", "That check is of clean faces. Among spectators only two values were checked, water's binding among O on Ru and CO's barrier to burning among O on Rh (with 0.44 of a layer, against the measured 0.5), and the mean absolute error was 0.18 eV (20% of the mean size) in rev-vdW-DF2, 0.33 (37%) in r²SCAN+rVV10, 0.18 (21%) in optB88-vdW and 0.27 (30%) in RPBE. These are too few for a pass.", "A lower arrangement may exist. A fragment that is no step's reactant has seldom had such a start.", "Of 161 random states and tops on covered faces, a search twice as long from another seed found one lower by over 0.1 eV for 29 (18%), by 1.12 eV at most, and only a higher one for 25. It found one for 1 of the 2 that had none.", "In 14 random cases with no spin in the narrower cells, VASP's r²SCAN+rVV10 gave the saddles' heights over their two ends within 0.008 eV of this program's on average (1.0% of their mean size), and 0.04 eV at worst."], "outcome": "The top is a saddle that was converged on DFT's forces, with a negative curvature along its mode. DFT relaxations from its two sides gave the structures before and after it. Those could stop at 0.05 eV/Å, so either may be a shelf and no true minimum.", "top_above_the_reactants_eV": {"covered": {"rev-vdW-DF2": 0.04, "r²SCAN+rVV10": 0.1, "optB88-vdW": 0.04, "RPBE": 0.02, "range": "0.08 eV, of values near zero (0.06 eV without RPBE)"}, "clean": {"rev-vdW-DF2": 0.29, "r²SCAN+rVV10": 0.39, "optB88-vdW": 0.28, "RPBE": 0.26}}, "top_above_the_free_molecule_eV": {"covered": {"rev-vdW-DF2": -6.75, "r²SCAN+rVV10": -7.2, "optB88-vdW": -6.97, "RPBE": -5.3, "range": "1.90 eV, 29% of their mean size (0.45 eV without RPBE)", "signs": "agree"}, "clean": {"rev-vdW-DF2": -4.14, "r²SCAN+rVV10": -4.52, "optB88-vdW": -4.23, "RPBE": -2.56}}, "rise_of_the_top_from_the_clean_face_eV": {"rev-vdW-DF2": -2.61, "r²SCAN+rVV10": -2.69, "optB88-vdW": -2.74, "RPBE": -2.74, "range": "0.13 eV, 5% of their mean size (0.13 eV without RPBE)", "signs": "agree"}, "rates": {"about": "By transition-state theory, at kT/h over the highest in free energy of the top and the two sides, with no tunnelling, diffusion or count of equivalent paths. Where two fragments meet, a constant is per site, and is to be multiplied by both coverages. The adsorbate's atoms vibrate harmonically on a rigid slab, with imaginary modes and those under 50 cm⁻¹ raised to that, which understates the entropy of what is loosely bound. They leave out the layer's own vibrations and the entropy of its arrangements. The products apart have no energy here, so no rise to them is counted.", "°C": [200, 300, 400], "forward": {"rev-vdW-DF2_zero_point_change_to_the_top_eV": -0.03, "rev-vdW-DF2_prefactor_over_the_top_at_300_°C_per_s": "1.1e+13", "log10_rate_constant_per_s": {"rev-vdW-DF2": [12.8, 12.9, 12.9], "r²SCAN+rVV10": [12.2, 12.4, 12.5], "optB88-vdW": [12.8, 12.9, 13.0], "RPBE": [13.0, 13.1, 13.1], "range": [0.8, 0.7, 0.6], "range_without_RPBE": [0.6, 0.5, 0.5]}}, "from_the_gas": {"about": "Of an ideal gas that is trapped at every collision, and then either leaves or takes this step, on 15 sites a nm².", "collisions_per_site_and_s_at_10_Pa": [5800.0, 5200.0, 4800.0], "log10_chance_per_collision": {"rev-vdW-DF2": [0.0, 0.0, 0.0], "r²SCAN+rVV10": [0.0, 0.0, 0.0], "optB88-vdW": [0.0, 0.0, 0.0], "RPBE": [0.0, 0.0, 0.0], "range": [0.0, 0.0, 0.0], "range_without_RPBE": [0.0, 0.0, 0.0]}}}, "in_rev-vdW-DF2": {"apart": {"RuF5*": "Ru to 3 Al; F to 2 Al; F to 1 Al (×3)"}, "along_the_path": {"before": {"eV_against_the_top_on_the_structures_mesh": -0.03, "parting_Ru1–F6_Å": 2.17, "bonded": "Ru to 4 Al; F to 1 Al (×3); F to 2 Al"}, "top": {"eV_against_the_top_on_the_structures_mesh": 0.0, "parting_Ru1–F6_Å": 2.26, "bonded": "Ru to 4 Al; F to 1 Al (×3); F to 2 Al"}, "after": {"eV_against_the_top_on_the_structures_mesh": -2.48, "parting_Ru1–F6_Å": 3.55, "bonded": "Ru to 5 Al; F to 2 Al (×2); F to 1 Al (×2)"}}, "at_the_top": {"bonds_to_the_slab_Å": {"Ru1–Al(l)": [2.6, 2.64, 2.67, 3.08], "F3–Al(l)": [1.77], "F4–Al(l)": [1.79], "F5–Al(l)": [1.75], "F6–Al(l)": [1.92, 2.02]}, "own_bonds_Å": {"Ru1–F2": 1.89, "Ru1–F3": 2.2, "Ru1–F4": 2.12, "Ru1–F5": 2.14, "Ru1–F6": 2.26}, "bader_charge_e": -3.37, "bader_charges_e": {"Ru1": 0.56, "F2": -0.55, "F3": -0.82, "F4": -0.81, "F5": -0.82, "F6": -0.93}, "work_function_eV": {"the_layer_alone": 4.55, "with_it": 5.68}, "moment_of_the_cell_μB": 0.28, "wavenumbers_cm-1": "267i 52 66 85 112 126 148 158 169 183 265 278 323 343 455 469 490 594", "structure_Å": "Ru1 0.00 0.00 3.59; F2 0.14 0.00 5.48; F3 -0.39 2.16 3.78; F4 -2.09 -0.22 3.89; F5 2.11 0.34 3.67; F6 0.65 -2.16 3.43; Al(l) -0.59 1.99 2.03; Al(l) -2.17 -0.24 2.10; Al(l) 2.02 0.53 1.93; Al(l) -0.79 -2.58 2.09; Al(l) 1.92 -2.41 2.01"}}, "notes": ["Past the top further bonds part, to give RuF3* + 2 F*, so the path doesn't end at the equation's products."], "doubts": ["Some of these results are doubtful; see the notes after them."], "notes_on_the_results": {"doubts": ["In rev-vdW-DF2 2 of 6 starts of RuF5* didn't stay as they were. The lowest of those became RuF* + 4 F*, 4.64 eV below the given state, which may be short-lived.", "On PET-MAD 94 of 112 starts of RuF5* broke up, so it may split as it lands. Its state is only the lowest that stayed whole."]}, "run_times": ["a search for a fragment's layers with the learned potential PET-MAD (84 atoms): 786 s on 16 vCPUs (AMD EPYC).", "anneals by molecular dynamics, and relaxations with a learned potential, and not DFT (78 atoms): 122 s on one shared H100.", "relaxations with a learned potential, and not DFT (78 atoms): 1 s on one shared H100.", "rev-vdW-DF2 relaxation of a slab in our DFT code, 3 runs (78 atoms): 26 to 43 s each on 16 vCPUs (AMD EPYC).", "rev-vdW-DF2 single point on a slab in our DFT code, with a search for lower electronic states, 4 runs (78 to 84 atoms): 35 to 937 s each on 16 vCPUs (AMD EPYC, Intel Xeon).", "a search for a fragment's poses with the learned potential PET-MAD (84 atoms): 1,967 s on 16 vCPUs (Intel Xeon).", "a search for a step's saddles with the learned potential PET-MAD (84 atoms): 1,296 s on 16 vCPUs (Intel Xeon).", "rev-vdW-DF2 search for a saddle and its ends in our DFT code, with the learned potential PET-MAD choosing the steps (84 atoms): 3,286 s on 16 vCPUs (Intel Xeon).", "r²SCAN+rVV10 single point on a slab in our DFT code, with a search for lower electronic states, 2 runs (78 to 84 atoms): 201 to 1,012 s each on 16 vCPUs (Intel Xeon).", "optB88-vdW single point on a slab in our DFT code, with a search for lower electronic states, 2 runs (78 to 84 atoms): 203 to 766 s each on 16 vCPUs (Intel Xeon).", "RPBE single point on a slab in our DFT code, with a search for lower electronic states, 2 runs (78 to 84 atoms): 59 to 296 s each on 16 vCPUs (Intel Xeon).", "rev-vdW-DF2 force constants of an adsorbate by finite differences in our DFT code (84 atoms): 3,120 s on 16 vCPUs (Intel Xeon)."]}